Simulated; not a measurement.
{"formula": "Fe2Rh7Pt2", "space_group": "P-1", "property": "magnetic ground state among collinear orders", "method": {"name": "r²SCAN", "program": "dft", "known_error": "On metals of V to Ni other than oxides and halides in our tests, it told rightly whether a magnet has a net moment or is an antiferromagnet in 82 of 96, made strong magnets' net moments 14% too large on average, and gave moments to 13 of 22 that have no magnetic order. Its competing phases and elements may have used any of our builds. Put on one zero, their energies agreed within 0.13 meV per atom in nine of ten, but about one magnetic run in fifty ended in another state."}, "notes": ["The moments are spins alone, and a site's is that within a sphere whose radius is about 0.4 of its atom's shortest bond.", "A label such as Rh2 counts that element's sites, in the structure's order.", "The values with spin–orbit coupling rest on a further run, with no atom moved and the spins started along c. All the others leave it out.", "r²SCAN puts the magnetic metals Cr, Fe and Co too low in energy beside many of their compounds, so one that has been made can seem unstable, most of all where that element is among its competing phases.", "Plain r²SCAN's moments in the antiferromagnetic metals that we tested were about right where the measured ones are large, but 1 to 2 μB too high where those are about 2 μB or less. Plain r²SCAN also gives moments, small or large, to many metals that have no magnetic order."], "caution": "Some of these results are doubtful; see the notes after them.", "structure": {"cell": {"a": 4.657, "b": 6.032, "c": 6.046, "alpha": 107.54, "beta": 105.07, "gamma": 97.62}, "sites": [["Fe", "2i", 0.4547, 0.0936, 0.8105], ["Rh", "1a", 0, 0, 0], ["Rh", "2i", 0.0927, 0.8219, 0.3661], ["Rh", "2i", 0.2712, 0.4551, 0.0895], ["Rh", "2i", 0.3661, 0.268, 0.4559], ["Pt", "2i", 0.1921, 0.6486, 0.7376]], "relaxed_in": "r²SCAN", "starting_structure": "a calculated one from the Alexandria database"}, "values": {"magnetic_order": "antiferromagnetic", "kind_of_order_is_decided_in_this_method": true, "net_moment_μB_per_formula_unit": 0.0, "site_moments_μB": {"Fe": [3.38, -3.38], "Rh2": [0.1, -0.1], "Rh3": [0.16, -0.16], "Rh4": [0.32, -0.32], "Pt": [0.12, -0.12]}, "with_spin_orbit": {"sizes_of_spin_moments_μB": {"Fe": 3.37, "Rh": {"from": 0.0, "to": 0.31}}}, "without_it_on_the_same_k_points": {"sizes_of_spin_moments_μB": {"Fe": 3.38, "Rh": {"from": 0.0, "to": 0.32}}}, "list_of_orders": [{"order": "spins opposed in none of the Fe–Fe pairs at 2.82 Å, none at 3.73 Å, none at 4.60 Å, all at 4.65 Å and none at 4.66 Å", "energy_meV_per_magnetic_atom": -44}, {"order": "the ground state's order (spins opposed in none of the Fe–Fe pairs at 2.82 Å, none at 3.73 Å, all at 4.60 Å, none at 4.65 Å and all at 4.66 Å)", "energy_meV_per_magnetic_atom": -44}, {"order": "spins opposed in all of the Fe–Fe pairs at 2.82 Å, none at 3.73 Å, none at 4.60 Å, none at 4.65 Å and none at 4.66 Å", "energy_meV_per_magnetic_atom": -35}, {"order": "spins opposed in none of the Fe–Fe pairs at 2.82 Å, none at 3.73 Å, all at 4.60 Å, all at 4.65 Å and all at 4.66 Å", "energy_meV_per_magnetic_atom": -28}, {"order": "parallel spins", "energy_meV_per_magnetic_atom": 0}]}, "ground_state": {"method": "r²SCAN", "program": "dft", "energy_above_hull_meV_per_atom": 51}, "notes_on_the_results": {"notes": ["By their coarse meshes of k-points, the list's energies can be several meV off.", "Spins are parallel out to 3.73 Å, and opposed in all of the Fe–Fe pairs at 4.61 Å and in 2/3 at 4.66 Å. The spins form alternating (100) layers, 4.4 Å apart.", "This is the lowest state found from 18 collinear starts. The list's distances and energies, per Fe, are from rougher runs with fewer k-points, on the structure relaxed from parallel spins. With the two compared states relaxed and with the full k-points, this state lies 45 meV per Fe below parallel spins. The order that is lowest in the list has no final run to set against this one, so the pattern of the opposed spins is in doubt. The list leaves out further states, from −16.9 up."]}}